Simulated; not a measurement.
{"formula": "Zr6Ru5Zn", "space_group": "Immm", "property": "plasma frequency and Fermi velocity", "method": {"name": "r²SCAN", "program": "The DFT code and BoltzTraP2 26.3.1", "known_error": "In our tests on 28 metals, its plasma frequencies missed the measured ones by 13% in the median and were mostly too high, most of all in the magnets Fe and FeSn, at 1.7 and 2.6 times the measured."}, "notes": ["BoltzTraP2 interpolated the bands from 2800 irreducible k-points. The sums over the Fermi surface are at 300 K, without spin–orbit coupling. The plasma frequency is Drude's, unscreened. All electrons are taken to have one mean free path λ, which isn't calculated. Correlations that make electrons heavier are left out."], "values": {"plasma_frequency_eV": 3.17, "rms_fermi_velocity_1e5_m_per_s": 4.39, "resistivity_times_mean_free_path_1e-16_ohm_m2": 23.9, "lowest_plasma_frequency_eV": 2.98, "highest_plasma_frequency_eV": 3.45, "resistivity_times_mean_free_path_along_best_axis_1e-16_ohm_m2": 20.6, "resistivity_times_mean_free_path_along_worst_axis_1e-16_ohm_m2": 28.5}, "structure": {"cell": {"a": 4.623, "b": 6.543, "c": 13.895}, "sites": [["Zr", "4g", 0, 0.2462, 0], ["Zr", "8l", 0, 0.2512, 0.3319], ["Ru", "2b", 0, 0.5, 0.5], ["Ru", "4i", 0, 0, 0.1671], ["Ru", "4j", 0.5, 0, 0.3341], ["Zn", "2c", 0.5, 0.5, 0]], "relaxed_in": "r²SCAN", "starting_structure": "a calculated one from the Alexandria database"}, "ground_state": {"method": "r²SCAN", "program": "dft", "energy_above_hull_meV_per_atom": 36, "magnetic_order": "none"}, "notes_on_the_results": {"notes": ["The plasma frequency is 3.45 eV along a, 3.05 along b and 2.98 along c, with a root mean square of 3.17. On their own k-mesh, these sums have 0.35 states per eV and atom at the Fermi level.", "The resistivity times λ is 20.6 × 10⁻¹⁶ Ω m² along a, 23.8 along b and 28.5 along c, with a harmonic mean of 23.9."]}, "run_times": {"this_property": ["r²SCAN single point with band energies, 12 runs (12 atoms, 192 k-points): from 6 s (bands at 66 k-points) to 42 s (bands at 320 k-points) on 16 vCPUs, summing to 5.0 min.", "BoltzTraP2, band interpolation and Boltzmann transport, 5 runs (12 atoms): from 3 s (8 bands, 66 irreducible k-points) to 62 s (9 bands, 2,800 irreducible k-points) on 4 vCPUs (AMD EPYC), summing to 87 s.", "Together these used 86 vCPU-minutes."]}}